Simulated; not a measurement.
{"formula": "Y3AgAl2", "space_group": "P4/mmm", "property": "relaxed structure and formation energy", "method": {"name": "r²SCAN", "program": "dft", "known_error": "On alloys and other crystals with few anions or none in our tests, it missed measured formation enthalpies by 0.05 eV per atom and volumes by 1.5% on average. Its competing phases and elements may have used any of our builds. Put on one zero, their energies agreed within 0.13 meV per atom in nine of ten, but about one magnetic run in fifty ended in another state."}, "notes": ["A learned potential took the relaxation's first steps, and DFT finished it. No distortion of lower symmetry was looked for, except any that an order of spins or orbitals brings, so the crystal may be unstable against one.", "The hull is built from a list of measured and predicted phases of these elements, in the same method. Most of those were relaxed by a learned potential and then loosely by DFT, which in a few left the potential's cell as it was.", "In our tests the cohesive energies of 22 transition metals missed by 0.4 eV per atom on average, and a compound carries its elements' errors in proportion.", "The states at the Fermi level are averaged over about 0.1 eV.", "A label such as Y1 counts that element's sites, in the structure's order.", "The formation energy is relative to hcp Y (ferromagnetic in r²SCAN, unlike the real metal; the moments lower that metal by about 40 meV per Y atom), fcc Ag and fcc Al.", "Our list of phases has no other structure of this formula, so none was compared."], "values": {"formation_energy_eV_per_atom": -0.4, "energy_above_hull_meV_per_atom": 27, "cohesive_energy_eV_per_atom": 4.14, "band_gap_eV": 0.0, "states_at_fermi_level_per_eV_per_atom": 0.6, "unenhanced_sommerfeld_coefficient_mJ_per_K2_per_mol_of_atoms": 1.41, "density_g_per_cm3": 5.02, "volume_Å3_per_atom": 23.64, "magnetic_order": "none", "dimensions_of_bonding": 3, "is_polar": false, "nearest_neighbours_Å": {"Y–Al": 3.12, "Y–Ag": 3.13}, "neighbours": {"Y1": "8 Al at 3.15 Å and 4 Y at 3.53 Å", "Y2": "4 Al at 3.12 Å, 4 Ag at 3.13 Å and 4 Y at 3.53 Å", "Ag": "8 Y at 3.13 Å and 4 Ag at 3.53 Å", "Al": "8 Y (4 at 3.12 and 4 at 3.15 Å)"}, "shortest_distances_of_other_pairs_Å": {"Al–Al": 3.53, "Ag–Al": 3.77}, "lowest_mixture_of_other_formulas": [{"formula": "YAl", "space_group": "Pbcm", "share_of_atoms": 0.667, "formation_energy_eV_per_atom": -0.479, "structure_is_by_analogy": true}, {"formula": "YAg", "space_group": "Pm-3m", "share_of_atoms": 0.333, "formation_energy_eV_per_atom": -0.323, "structure_is_from": "the Materials Project"}], "energy_above_that_mixture_meV_per_atom": 27}, "structure": {"cell": {"a": 3.527, "c": 11.401}, "sites": [["Y", "1a", 0, 0, 0], ["Y", "2g", 0, 0, 0.3337], ["Ag", "1d", 0.5, 0.5, 0.5], ["Al", "2h", 0.5, 0.5, 0.1694]], "relaxed_in": "r²SCAN", "before_relaxation": {"source": "a calculated one from the Alexandria database", "space_group": "P4/mmm", "cell": {"a": 3.547, "c": 11.363}, "sites": [["Y", "1a", 0, 0, 0], ["Y", "2g", 0, 0, 0.3311], ["Ag", "1d", 0.5, 0.5, 0.5], ["Al", "2h", 0.5, 0.5, 0.168]]}}, "notes_on_the_results": {"notes": ["The relaxed crystal is itself among the listed phases, one from Alexandria.", "No lower state came from starting with parallel or opposed spins."]}, "run_times": {"relaxation_and_ground_state": ["The learned potential PET-MAD, first guess at the structure, which DFT may not use (6 atoms): 12 s on 4 vCPUs (AMD EPYC).", "r²SCAN single point, 12 runs: from 8 s (6 atoms, 324 k-points, light settings) to 35 s (12 atoms, 162 k-points, spin-polarised, light settings) on 4 vCPUs (AMD EPYC), summing to 3.2 min.", "r²SCAN single point (12 atoms, 192 k-points, spin-polarised, light settings): 17 s on 16 vCPUs (AMD EPYC).", "r²SCAN relaxation (6 atoms, 256 k-points, 7 steps): 17 s on 4 vCPUs (AMD EPYC).", "r²SCAN single point with band energies (6 atoms, 324 k-points, bands at 156 k-points): 10 s on 4 vCPUs (AMD EPYC).", "Together these used 20 vCPU-minutes."]}}